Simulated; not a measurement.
{"formula": "Zr3NiRhPtAl3", "space_group": "P-6", "property": "optical response and colour of a metal", "method": {"name": "r²SCAN", "program": "dft", "known_error": "In our tests on 21 metals, its reflectance near 633 nm missed the measured one by 4 percentage points in the median, but by 19 to 28 in copper, TiN and AuAl₂, and in an earlier test by 38 in VN."}, "notes": ["The spectrum is that of independent particles, without local fields or spin–orbit coupling. The free electrons' damping isn't calculated, but taken as 0.1 eV. The transitions between bands are smeared by 0.1 eV, and their lifetimes, which would smooth peaks and dips, are left out.", "A reflectance is a flat surface's at normal incidence, and the colour is that of its mirror reflection in daylight. They and ε are means over polarisations. The film is free-standing and has that mean ε, and the sunlight is AM1.5G. The sphere is far smaller than the wavelength, and a value for a range is a mean over photon energy.", "The lowest plasmon is taken as the first energy at which ε₁ rises through zero with an ε₂ under 2, or under 5 if that zero is sharp. The strongest peak of energy loss can lie far higher. Over 8 eV ε₁ often grazes zero, so the plasmon can be many eV wide, and another zero could have counted. Its energy hasn't been tested against measurement."], "caution": "Some of these results are doubtful; see the notes after them.", "values": {"unscreened_plasma_energy_of_free_electrons_eV": 3.21, "least_unscreened_plasma_energy_over_polarisations_eV": 1.17, "polarisation_of_plasmon_and_onset": "along c", "lowest_plasmon_eV": 16.63, "interband_onset_eV": null, "reflectance_percent": {"450 nm": 52, "550 nm": 58, "633 nm": 56, "650 nm": 56}, "permittivity_at_633_nm": {"ε1": 5.7, "ε2": 28}, "interband_ε2": {"0.5 eV": 17, "0.75 eV": 18, "1 eV": 37, "1.25 eV": 37, "1.5 eV": 31, "2 eV": 28, "3 eV": 15, "5 eV": 10}, "colour_CIELAB": {"L*": 80, "a*": -3, "b*": 5, "C*": 6}, "sunlight_absorbed_by_an_opaque_piece_percent": 43, "daylight_through_a_10_nm_film_percent": 17, "width_of_hyperbolic_range_eV": 0.46, "absorption_of_a_small_sphere_in_water_um2_per_um3": {"400 to 700 nm": 13, "700 to 1350 nm": 3.9}, "mean_interband_ε2_from_800_to_2500_nm": 30}, "structure": {"cell": {"a": 7.131, "c": 3.456}, "sites": [["Zr", "3j", 0.0082, 0.4054, 0], ["Ni", "1a", 0, 0, 0], ["Rh", "1d", "1/3", "2/3", 0.5], ["Pt", "1f", "2/3", "1/3", 0.5], ["Al", "3k", -0.0014, 0.7542, 0.5]], "relaxed_in": "r²SCAN", "starting_structure": "a calculated one from the Open Quantum Materials Database"}, "ground_state": {"method": "r²SCAN", "program": "dft", "energy_above_hull_meV_per_atom": 0, "magnetic_order": "none"}, "notes_on_the_results": {"notes": ["The free electrons' plasma energy is 3.21 eV (1.2 across c and 5.3 along c). The plasmon is given for light polarised along c, where the crystal conducts best. That polarisation's ε₁ first rises through zero at 1.06 eV, but with an ε₂ of 22 that is too damped to count as a plasmon. The lowest zero that is sharp, or has little loss, is the plasmon at 16.63 eV.", "Up to 8 eV, the mean ε₂ of the transitions between bands has a local peak of 39 at 1.1 eV. For light polarised along c, the ε₂ of the transitions between bands is already over 1 at 0.3 eV, the lowest energy that is looked at, so no onset is given. A clear window, in which it stays under 1 just above the plasmon, is looked for only where the plasmon lies under 5 eV.", "At 633 nm, depending on the polarisation, it reflects 57% across c and 55% along c, a contrast of 3 points by the unrounded values.", "The absorption of a small sphere of it in water has no strong, clear peak between 0.5 and 5 eV, but rises to 52 μm² per μm³ by 5 eV. The sphere's plasmon needs ε₁ near −3.5 and a small ε₂.", "From 0.3 eV, the lowest energy that is looked at, to 0.76 eV the crystal is hyperbolic: ε₁ is negative for one polarisation and positive for another, and in both larger in size than ε₂. The loss matters least at 0.68 eV, where ε is 46 + 19i across c and −35 + 14i along c. Its upper end is set by the negative ε₁, and just beyond it ε is −14 + 14i along c.", "Its free electrons move almost only along one direction. Such a metal often opens a gap by a Peierls distortion, which needs a larger cell or less symmetry than the relaxation allows."]}, "run_times": {"this_property": ["r²SCAN single point with independent-particle optics (9 atoms, 468 k-points, 76 empty bands, k·p interpolation between the k-points): 51 min on 4 vCPUs (AMD EPYC)."]}}